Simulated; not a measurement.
{"formula": "In2Se3", "space_group": "P-3m1", "property": "quasiparticle band gap", "method": {"name": "G₀W₀ from HSE06, without phonons or spin–orbit coupling, but for the values that name the coupling", "program": "dft", "known_error": "In our tests on six crystals whose gaps in r²SCAN are too narrow to start from, G₀W₀ from HSE06 without spin–orbit coupling was 0.1 to 0.5 eV wider than the measured gap."}, "notes": ["For the gap with spin–orbit coupling, each band edge is moved as the coupling moves it in r²SCAN.", "The DFT code gives the quasiparticle levels, and our own scripts extrapolate them in plane waves and k-points and interpolate them onto a denser mesh of k-points.", "Coordinates of k are in the reciprocal axes of the conventional cell.", "The remaining notes are on the crystal's structure and ground state.", "A real form can lie above another if it is made at high pressure or temperature. DFT can also misrank two forms, as r²SCAN puts rutile above anatase, and hcp Co above bcc."], "values": {"band_gap_eV": 0.93, "gap_type": "indirect", "valence_top_at": "near k = (0.13, 0.11, 0.02)", "conduction_bottom_at": "M", "least_direct_gap_eV": 1.6, "least_direct_gap_at": "near k = (0.43, 0, 0.27)", "numerical_error_eV": 0.1, "quasiparticle_weight_at_valence_top": 0.77, "quasiparticle_weight_at_conduction_bottom": 0.8, "gap_between_the_same_states_in_HSE06_eV": 0.61, "gap_between_the_same_states_with_bare_exchange_eV": 5.1, "band_gap_with_spin_orbit_eV": 0.92, "least_direct_gap_with_spin_orbit_eV": 1.57}, "measured": ["Measured on In2Se3 (α): band gap 1.2 eV.", "Measured on In2Se3 (phase not stated): band gap 1.29 eV (indirect).", "Measured on In2Se3 (phase not stated): smallest direct gap 1.42 eV (direct)."], "structure": {"cell": {"a": 3.955, "c": 9.548}, "sites": [["In", "2d", "1/3", "2/3", 0.1947], ["Se", "1a", 0, 0, 0], ["Se", "2d", "1/3", "2/3", 0.6661]], "relaxed_in": "r²SCAN+rVV10", "starting_structure": "a calculated one from the Materials Project"}, "ground_state": {"method": "r²SCAN+rVV10", "program": "dft", "energy_above_hull_meV_per_atom": 20, "band_gap_eV": 0.28, "magnetic_order": "none"}, "notes_on_the_results": {"notes": ["On 81 k-points, with the screening and the empty bands cut off at 100 eV, G₀W₀'s gap is an unconverged 0.77 eV. Extrapolating the mesh, from 50 and 81 points, changes that by +0.01 eV. Extrapolating the basis, by runs with harder PAW files and cutoffs of up to 260 eV on a coarser mesh, and by a remainder that is fitted to higher cutoffs in small cells, changes it by +0.15 eV. An edge lies between the mesh's points, where the correction is interpolated. The numerical error is about ±0.10 eV, mostly from carrying the basis's effect from the coarser mesh to the edge states.", "Spin–orbit coupling changes r²SCAN's gap by under 0.02 eV.", "The remaining notes are on the crystal's structure and ground state.", "The crystal lies 20 meV per atom above another structure of this formula, one built by analogy with a form of In₂S₃, in space group I4_1/amd."]}, "run_times": {"this_property": ["G₀W₀@HSE06 quasiparticle energies with their ground state, 2 runs (5 atoms, 331 bands, 100 eV screening cutoff): 61 s (4 k-points) and 8.5 min (50 k-points) on 4 vCPUs (Intel Xeon).", "G₀W₀@HSE06 quasiparticle energies with their ground state, 4 runs (5 atoms): from 30 s (4 k-points, 361 bands, 105 eV screening cutoff) to 5.6 min (81 k-points, 331 bands, 100 eV screening cutoff) on 16 vCPUs, summing to 11 min.", "r²SCAN+rVV10 single point with band energies, 2 runs (5 atoms, 243 k-points): 9 s (bands at 2 k-points) and 10 s (bands at 16 k-points) on 4 vCPUs (AMD EPYC).", "r²SCAN single point, 2 runs (5 atoms): 3 s (72 k-points) and 7 s (400 k-points) on 4 vCPUs (Intel Xeon).", "r²SCAN single point with band energies, 4 runs (5 atoms, 243 k-points): from 4 s (bands at 2 k-points) to 12 s (bands at 140 k-points) on 4 vCPUs, summing to 28 s.", "r²SCAN+SOC single point with band energies (5 atoms, 144 k-points, with a search for the band edges): 30 s on 16 vCPUs (AMD EPYC).", "Together these used 3.6 vCPU-hours."]}}